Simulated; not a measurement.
{"formula": "Ga2O3", "space_group": "C2/m", "property": "self-trapping of a carrier as a small polaron", "of": {"carrier": "electron"}, "method": {"name": "r²SCAN supercell at one k-point, searched from several distortions in PBEsol, with the carrier's self-interaction avoided by taking its energy from an orbital of the distorted, neutral cell and its forces from a run with a twentieth of it", "program": "VASP 6.6.1, with our DFT code for the permittivities", "known_error": "In 34 cases in oxides and halides, of which only three were free holes, it agreed with measurement on whether a carrier traps itself."}, "notes": ["A starting distortion around a single atom was calculated for Ga, and for no other element.", "Only a few of the crystal's bonds and sites were distorted, so a trap elsewhere isn't ruled out.", "The remaining notes are on the crystal's structure and ground state.", "The gap in r²SCAN is typically 20 to 30% too narrow, by our tests."], "values": {"trapping_energy_eV": 0.0}, "structure": {"cell": {"a": 12.255, "b": 3.039, "c": 5.808, "beta": 103.81}, "sites": [["Ga", "4i", 0.0905, 0, 0.2948], ["Ga", "4i", 0.3413, 0, 0.1855], ["O", "4i", 0.1642, 0, 0.6092], ["O", "4i", 0.1733, 0, 0.0635], ["O", "4i", 0.4963, 0, 0.7562]], "relaxed_in": "r²SCAN", "starting_structure": "a measured one from the Crystallography Open Database"}, "ground_state": {"method": "r²SCAN", "program": "our DFT code", "energy_above_hull_meV_per_atom": 0, "magnetic_order": "none"}, "notes_on_the_results": {"notes": ["The supercell has 80 atoms, and its images lie 9.5 Å apart. In that cell, at one mean-value k-point, away from Γ, VASP relaxed three starting distortions with PBEsol, in which none bound the electron, and then the likeliest of them with r²SCAN. In r²SCAN, at that k-point, the undistorted cell's lowest empty orbital is 51% on Ga and 49% on O, counting only what lies within spheres about the atoms, which would miss much of it if it is s-like.", "No self-trapped electron was found. From the likeliest starting structure it spread too far to count as localised in both functionals, even when the forces that it exerts on the atoms were artificially increased. So the trapping energy is given as 0. A large polaron, wider than the cell, isn't ruled out."]}, "run_times": {"this_property": ["Our DFT code, r²SCAN single point (10 atoms, 96 k-points): 14 s on 4 vCPUs (Intel Xeon).", "Our DFT code, r²SCAN DFPT Γ-point phonons, permittivity and Born charges with their ground state (10 atoms, 96 k-points, further k-points of its own for the field's response): 20 s on 16 vCPUs (Intel Xeon).", "pydefect, finite-size charge corrections: 3 s on 4 vCPUs (AMD EPYC)."]}}